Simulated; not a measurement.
{"formula": "ScTe", "space_group": "P6_3/mmc", "property": "phonon spectrum", "method": {"name": "harmonic phonons by finite displacements in r²SCAN", "program": "The DFT code for the forces and phonopy 4.13 for the interpolation, with our own scripts for the force constants and sums", "known_error": "In our tests on crystals that r²SCAN makes metals without moments, the entropy at 298 K was typically 2% from the measured one and at worst 13% too low (13 crystals), the highest optical frequency at Γ, without any longitudinal shift, typically 4% and at worst 14% (14), and the zone's boundary wasn't tested."}, "notes": ["The force constants are from frozen waves at 8 distinct wavevectors, on a superlattice that is at least 16 Å across. The softest waves were calculated again with more k-points.", "The electrons are smeared by 0.15 eV, which weakens any anomaly that comes from the Fermi surface.", "The sums over the modes are given whether or not the crystal survives to each temperature, and leave out anharmonicity, thermal expansion and the electrons' part.", "The k-points can move a metal's low modes far: in our tests a denser mesh raised one by half in one metal, and made a large imaginary one real in another.", "An instability that the Fermi surface causes between the calculated wavevectors could be missed, as could a weak one to a uniform strain.", "The Debye temperature is that of a Debye spectrum with the same mean frequency, and can lie far from the usual one, which rests on the sound waves.", "The dispersion's lines are in the reciprocal axes of the conventional cell, and run from Γ up to the wave that doubles the primitive cell. A point with * is interpolated, which is least sure for the lowest branches, and can make a real mode imaginary.", "The values leave out spin–orbit coupling.", "The remaining notes are on the crystal's structure and ground state.", "A real form can lie above another if it is made at high pressure or temperature. DFT can also misrank two forms, as r²SCAN puts rutile above anatase, and hcp Co above bcc."], "values": {"has_imaginary_modes": false, "highest_frequency_cm-1": 220, "optical_frequencies_at_gamma_cm-1": [75, 75, 75, 75, 93, 98, 118, 118, 140, 171, 176, 176, 182, 184, 184, 205, 216, 216, 218, 218, 218], "frequencies_at_zone_boundary_cm-1": {"M": [30, 63, 67, 79, 83, 85, 93, 96, 112, 115, 122, 137, 140, 151, 174, 176, 177, 190, 199, 202, 209, 213, 215, 215], "A": [39, 39, 39, 39, 51, 51, 105, 105, 105, 105, 127, 127, 181, 181, 181, 181, 184, 184, 212, 212, 217, 217, 217, 217], "L": [47, 47, 70, 70, 85, 85, 101, 101, 107, 107, 127, 127, 147, 147, 175, 175, 184, 184, 201, 201, 212, 212, 213, 213]}, "dispersion_cm-1": {"(ζ, 0, 0)": {"ζ = 0": [0, 0, 0, 75, 75, 75, 75, 93, 98, 118, 118, 140, 171, 176, 176, 183, 184, 184, 205, 216, 216, 218, 218, 218], "ζ = 1/8*": [23, 37, 49, 61, 65, 77, 78, 110, 113, 115, 118, 127, 172, 174, 175, 178, 181, 182, 208, 217, 217, 218, 218, 220], "ζ = 1/4": [46, 54, 55, 75, 81, 85, 91, 91, 101, 118, 127, 133, 166, 168, 171, 176, 178, 182, 209, 211, 217, 217, 218, 219], "ζ = 3/8*": [48, 60, 61, 68, 84, 86, 90, 105, 116, 117, 122, 124, 159, 164, 172, 173, 176, 180, 203, 208, 209, 215, 215, 217], "ζ = 1/2": [30, 63, 67, 79, 83, 85, 93, 96, 112, 115, 122, 137, 140, 151, 174, 176, 177, 190, 199, 202, 209, 213, 215, 215]}, "(ζ, ζ, 0)": {"ζ = 0": [0, 0, 0, 75, 75, 75, 75, 93, 98, 118, 118, 140, 171, 176, 176, 183, 184, 184, 205, 216, 216, 218, 218, 218], "ζ = 1/6*": [55, 61, 65, 68, 76, 80, 93, 109, 111, 116, 122, 125, 166, 168, 171, 171, 172, 178, 210, 210, 214, 217, 217, 218], "ζ = 1/4": [51, 58, 75, 79, 84, 94, 95, 97, 107, 119, 123, 132, 152, 153, 167, 167, 169, 181, 203, 206, 207, 208, 212, 214], "ζ = 1/3*": [59, 61, 75, 75, 78, 78, 102, 116, 117, 117, 117, 117, 140, 155, 171, 171, 174, 174, 197, 203, 204, 204, 209, 209], "ζ = 1/2": [30, 63, 67, 79, 83, 85, 93, 96, 112, 115, 122, 137, 140, 151, 174, 176, 177, 190, 199, 202, 209, 213, 215, 215]}, "(0, 0, ζ)": {"ζ = 0": [0, 0, 0, 75, 75, 75, 75, 93, 98, 118, 118, 140, 171, 176, 176, 183, 184, 184, 205, 216, 216, 218, 218, 218], "ζ = 1/8*": [10, 10, 14, 67, 67, 83, 83, 84, 106, 117, 117, 139, 173, 177, 177, 183, 184, 184, 205, 216, 216, 217, 218, 218], "ζ = 1/4*": [20, 20, 27, 58, 58, 74, 91, 91, 114, 114, 114, 136, 177, 178, 178, 183, 183, 184, 207, 216, 216, 217, 217, 217], "ζ = 3/8*": [30, 30, 39, 49, 49, 62, 98, 98, 110, 110, 121, 132, 179, 179, 182, 182, 182, 185, 209, 215, 217, 217, 217, 217], "ζ = 1/2": [39, 39, 39, 39, 51, 51, 105, 105, 105, 105, 127, 127, 181, 181, 181, 181, 184, 184, 212, 212, 217, 217, 217, 217]}}, "density_of_states": {"bin_width_cm-1": 20, "percent_of_modes": [0, 1, 8, 10, 10, 12, 8, 4, 18, 4, 24, 0]}, "mean_frequency_cm-1": 140, "mean_frequency_by_element_cm-1": {"Sc": 165, "Te": 115}, "debye_temperature_of_the_mean_frequency_K": 269, "widest_gap_cm-1": 7, "branch_groups": [{"branches": 18, "range_cm-1": [0, 190], "kinetic_energy_percent": {"Te": 57, "Sc": 43}}, {"branches": 6, "range_cm-1": [197, 220], "kinetic_energy_percent": {"Sc": 71, "Te": 29}}], "zero_point_energy_meV_per_atom": 26.1, "vibrational_free_energy_meV_per_atom": {"50 K": 25, "100 K": 20, "200 K": -2, "298 K": -36, "600 K": -184, "1000 K": -439}, "vibrational_entropy_J_per_K_mol_atoms": {"50 K": 4.8, "100 K": 14.2, "200 K": 28.4, "298 K": 37.7, "600 K": 54.8, "1000 K": 67.4}, "isochoric_heat_capacity_J_per_K_mol_atoms": {"50 K": 9.1, "100 K": 17.7, "200 K": 22.7, "298 K": 23.9, "600 K": 24.7, "1000 K": 24.8}, "isochoric_specific_heat_at_298_K_J_per_g_K": 0.277, "mean_on_site_force_constant_N_per_m": {"Sc": 79, "Te": 118}, "rms_displacement_along_one_axis_at_298_K_Å": {"Sc": 0.108, "Te": 0.091}, "rms_displacement_along_one_axis_at_0_K_Å": {"Sc": 0.052, "Te": 0.038}, "rms_displacement_by_axis_at_298_K_Å": {"Sc": {"c": 0.095, "perpendicular to c": 0.114}, "Te": {"c": 0.096, "perpendicular to c": 0.088}}}, "structure": {"cell": {"a": 4.132, "c": 13.735}, "sites": [["Sc", "4f", "1/3", "2/3", 0.6192], ["Te", "2a", 0, 0, 0], ["Te", "2c", "1/3", "2/3", 0.25]], "relaxed_in": "r²SCAN", "starting_structure": "a measured one from the Crystallography Open Database"}, "ground_state": {"method": "r²SCAN", "program": "dft", "energy_above_hull_meV_per_atom": 19, "magnetic_order": "none"}, "notes_on_the_results": {"notes": ["The zone's boundary is listed only where a wave doubles the cell. The softest mode there has 61% of its kinetic energy on Te and 39% on Sc.", "The remaining notes are on the crystal's structure and ground state.", "The crystal lies 19 meV per atom above another structure of this formula, one from the Materials Project in space group P6_3/mmc too but with its atoms arranged differently."]}, "run_times": {"this_property": ["r²SCAN single point, 2 runs (8 atoms): 20 s (576 k-points) and 38 s (1,536 k-points) on 4 vCPUs (AMD EPYC).", "r²SCAN single point, 37 runs: from 25 s (8 atoms, 576 k-points) to 11 min (32 atoms, 144 k-points) on 16 vCPUs, summing to 1.8 h.", "phonopy, phonon spectrum and thermal properties from given force constants (8 atoms): 2 s on 4 vCPUs (Intel Xeon).", "phonopy, phonon density of states from given force constants (8 atoms): 2 s on 4 vCPUs (Intel Xeon).", "phonopy, phonon dispersion from given force constants (8 atoms): 1 s on 4 vCPUs (Intel Xeon).", "Together these used 29 vCPU-hours."]}}